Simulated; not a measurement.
{"formula": "Ba3Fe2AlO9", "space_group": "P-3m1", "property": "optical response and colour of a metal", "method": {"name": "r²SCAN+U (U = 2.5 eV on Fe)", "program": "dft", "known_error": "In our tests on 21 metals, its reflectance near 633 nm missed the measured one by 4 percentage points in the median, but by 19 to 28 in copper, TiN and AuAl₂, and in an earlier test by 38 in VN."}, "notes": ["The spectrum is that of independent particles, without local fields or spin–orbit coupling. The free electrons' damping isn't calculated, but taken as 0.1 eV. The transitions between bands are smeared by 0.1 eV, and their lifetimes, which would smooth peaks and dips, are left out.", "A reflectance is a flat surface's at normal incidence, and the colour is that of its mirror reflection in daylight. They and ε are means over polarisations. The film is free-standing and has that mean ε, and the sunlight is AM1.5G. The sphere is far smaller than the wavelength, and a value for a range is a mean over photon energy. The dip is the lowest clear local minimum from 390 to 750 nm, and its place is only rough.", "These are the figures of the magnetic order that is given, and can change much with that order. The plasma energy and colour can be far off if the moments are false.", "The lowest plasmon is taken as the first energy at which ε₁ rises through zero with an ε₂ under 2, or under 5 if that zero is sharp.", "The remaining notes are on the crystal's structure and ground state.", "r²SCAN+U can choose the wrong magnetic order, or give one to a crystal that really has none."], "caution": "The crystal's structure or ground state is in some doubt; see the notes after the results.", "structure": {"cell": {"a": 5.586, "c": 6.836}, "sites": [["Ba", "1a", 0, 0, 0], ["Ba", "2d", "1/3", "2/3", 0.3325], ["Fe", "2d", "1/3", "2/3", 0.8269], ["Al", "1b", 0, 0, 0.5], ["O", "3e", 0.5, 0, 0], ["O", "6i", 0.1653, 0.8347, 0.6648]], "relaxed_in": "r²SCAN+U (U = 2.5 eV on Fe)", "starting_structure": "a calculated one from the Alexandria database"}, "values": {"unscreened_plasma_energy_of_free_electrons_eV": 2.05, "least_unscreened_plasma_energy_over_polarisations_eV": 1.87, "polarisation_of_plasmon_and_onset": "across c", "lowest_plasmon_eV": null, "interband_onset_eV": null, "reflectance_percent": {"450 nm": 22, "550 nm": 18, "633 nm": 18, "650 nm": 20}, "permittivity_at_633_nm": {"ε1": 1.7, "ε2": 3.4}, "dip_in_reflectance": {"wavelength_nm": 570, "reflectance_percent": 18}, "interband_ε2": {"0.5 eV": 10, "0.75 eV": 8.3, "1 eV": 8.2, "1.25 eV": 11, "1.5 eV": 8.1, "2 eV": 3.4, "3 eV": 7.3, "5 eV": 0.41}, "colour_CIELAB": {"L*": 50, "a*": 5, "b*": -8, "C*": 10}, "sunlight_absorbed_by_an_opaque_piece_percent": 68, "daylight_through_a_10_nm_film_percent": 69, "width_of_hyperbolic_range_eV": 0.0, "absorption_of_a_small_sphere_in_water_um2_per_um3": {"400 to 700 nm": 18, "700 to 1350 nm": 15}, "mean_interband_ε2_from_800_to_2500_nm": 9.0}, "ground_state": {"method": "r²SCAN+U", "program": "dft", "energy_above_hull_meV_per_atom": 118, "magnetic_order": "ferromagnetic"}, "notes_on_the_results": {"notes": ["The free electrons' plasma energy is 2.05 eV (2.1 across c and 1.9 along c). The plasmon is given for light polarised across c, where the crystal conducts best. That polarisation's ε₁ first rises through zero at 0.87 eV, but with an ε₂ of 9.6 that is too damped to count as a plasmon. That polarisation has no plasmon up to 24 eV.", "Up to 8 eV, the mean ε₂ of the transitions between bands has local peaks of 12 at 1.3 eV, 7.3 at 3.0 eV, 1.8 at 5.6 eV and 1.8 at 6.4 eV. For light polarised across c, the ε₂ of the transitions between bands is already over 1 at 0.3 eV, the lowest energy that is looked at, so no onset is given. But it falls under 1 higher up. Counting only energies below 5 eV, it stays there longest from 4.45 eV, and that stretch ends at 5.36 eV.", "Between 0.5 and 5 eV, a small sphere of it in water absorbs with its most prominent peak at 3.47 eV, where its cross-section for each volume is 60 μm² per μm³ and ε is −0.47 + 3.4i. The sphere's plasmon needs ε₁ near −3.5 and a small ε₂.", "From 0.70 eV to 0.87 eV, ε₁ is negative for one polarisation and positive for another, and that is the widest of several such stretches. But to count as hyperbolic it has to be larger in size than ε₂ in both, and no such range is 0.05 eV wide. Within that stretch it comes nearest at 0.75 eV, where ε is −1.8 + 10i across c and 1.5 + 7.4i along c.", "The remaining notes are on the crystal's structure and ground state.", "The crystal comes out as a metal with its U, which suits insulators: a U favours moments, and an order of charges or orbitals that would open a gap can be missed."]}, "run_times": {"this_property": ["r²SCAN+U single point with independent-particle optics (15 atoms, 486 k-points, 150 bands, k·p interpolation between the k-points, spin-polarised): 59 s on 16 vCPUs (Intel Xeon)."]}}